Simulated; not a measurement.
{"formula": "RuPt5", "space_group": "C2/m", "property": "orbital make-up of the electronic states", "method": {"name": "r²SCAN, with Löwdin's projections of the states", "program": "our DFT code", "known_error": "In our tests on 61 crystals, our DFT code and VASP agreed within 0.05 eV on a centre and 1 point on a share nine times in ten, but another choice of orbitals often changes a share by 10 to 60% of itself, and typically moves a centre by 0.1 eV, or by 0.3 for an early metal's d and 0.7 for a metal's p."}, "notes": ["Our DFT code projects the states on free atoms' orbitals, made orthogonal by Löwdin's method, and our own script averages over energy, so counts and shares are approximate.", "A shell's centre is the mean energy of the middle 80% of its filled states, over all its element's atoms, and its marks are the means around their 10% and 90% points. Its count includes its share of the bonds, so a formally empty shell has one too.", "Energies are from the Fermi level, and states are counted down to −12 eV. A shell may have gaps between its marks, so its centre is a mean and needn't be a level. Weight in a distant band can pull a mark far out, and the centre too.", "Densities of states are of both spins, and are converged to about 5%, except beside narrow peaks and in dips. Those at the Fermi level are averaged over about 0.1 eV, so beside a steep edge they take in its tail.", "The rest of the states lies in shells that aren't named, such as most elements' outer s, or in no orbital, as between the atoms. Most metals' empty p shells aren't projected on, so their neighbours' counts and shares take in part of that weight.", "These states are calculated without spin–orbit coupling, which would split Pt 5d.", "The remaining notes are on the crystal's structure and ground state.", "A non-collinear magnetic order, of which none was calculated, may be lower.", "The magnetic orders were compared without spin–orbit coupling, which is strong on Ru, and can change which is lowest.", "r²SCAN can give a metal moments that are too large, or that the real one lacks, and can choose the wrong order."], "caution": "The crystal's structure or ground state is in some doubt; see the notes after the results.", "structure": {"cell": {"a": 12.11, "b": 2.764, "c": 5.54, "beta": 103.08}, "sites": [["Ru", "2a", 0, 0, 0], ["Pt", "2c", 0, 0, 0.5], ["Pt", "4i", 0.3355, 0, 0.6719], ["Pt", "4i", 0.3368, 0, 0.1648]], "relaxed_in": "r²SCAN", "starting_structure": "a calculated one from the Alexandria database"}, "values": {"filled_shells": {"Ru 4d": {"electrons_per_atom": 7.1, "centre_eV": -2.96, "lower_mark_eV": -6.0, "upper_mark_eV": -0.4}, "Pt 5d": {"electrons_per_atom": 8.9, "centre_eV": -3.62, "lower_mark_eV": -6.3, "upper_mark_eV": -0.8}}, "states_at_the_fermi_level_per_eV_per_atom": 1.4, "mean_states_per_eV_per_atom_in_ranges_from_the_fermi_level": {"−1.5 to 0 eV": 1.16, "−0.3 to 0 eV": 1.49, "0 to 0.3 eV": 1.23, "0 to 1.5 eV": 0.74}, "shares_at_the_fermi_level_percent": {"Pt 5d": 74, "Ru 4d": 21, "the rest": 5}, "states_at_the_fermi_level_per_eV_per_atom_of_its_element": {"Ru 4d": 1.78, "Pt 5d": 1.25}}, "ground_state": {"method": "r²SCAN", "program": "our DFT code", "energy_above_hull_meV_per_atom": 28, "magnetic_order": "antiferromagnetic"}, "notes_on_the_results": {"notes": ["Within 1.5 eV of the Fermi level the density of states, per eV and atom and averaged over about 0.1 eV, is highest (1.51) at −0.10 eV. Within 1.5 eV of the Fermi level it is lowest (0.31) at the upper end of that range.", "The remaining notes are on the crystal's structure and ground state.", "Another structure of this formula, one from Alexandria in space group P4/mmm, lies 21 meV per atom below the crystal."]}, "run_times": {"this_property": ["Our DFT code, r²SCAN single point with density of states, 2 runs (12 atoms, 3,456-point k-mesh for the density of states, spin-polarised): 19 min (676 k-points) and 20 min (2,000 k-points) on 16 vCPUs (AMD EPYC)."]}}